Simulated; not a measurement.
{"formula": "Cs2ZnSn3Se8", "space_group": "P2_12_12_1", "property": "the gap and the moments in a hybrid functional", "method": {"name": "a hybrid functional, starting from the crystal as relaxed in r²SCAN+rVV10", "program": "dft", "settings": {"hybrid": "r2SCANh"}, "run_in": "r²SCANh", "as_run": ["The DFT code calculated the crystal as relaxed in r²SCAN+rVV10, with no atom moved, in r²SCANh, which has 10% exact exchange at every range, with the rest of exchange and correlation from r²SCAN."], "in_general": "Bands and any moments are made self-consistent in the hybrid from the ground state's magnetic order, with atoms held and without spin–orbit coupling. The less a crystal screens, the more exact exchange it needs. In our tests against 125 nonmagnetic solids' measured gaps, HSE06 was mostly nearer where PBE0 gave under 5 eV, which averaged 0.5 too wide. PBE0 was nearer above. Beyond 6.5 eV both fell short. The DFT code gives the levels and the moments, and our own scripts find the band edges among them."}, "notes": ["The DFT code calculated the crystal as relaxed in r²SCAN+rVV10, with no atom moved, in r²SCANh, which has 10% exact exchange at every range, with the rest of exchange and correlation from r²SCAN."], "values": {"band_gap_by_r²SCANh_in_eV": 2.07}, "structure": {"cell": {"a": 7.833, "b": 12.569, "c": 18.417}, "sites": [["Cs", "4a", 0.2215, 0.1821, 0.1565], ["Cs", "4a", 0.2492, 0.1228, 0.5523], ["Zn", "4a", 0.0129, 1.0004, 0.3454], ["Sn", "4a", 0.002, 0.4875, 0.651], ["Sn", "4a", 0.224, 0.429, 0.9853], ["Sn", "4a", 0.2419, 0.4444, 0.3201], ["Se", "4a", 0.0085, 0.121, 0.9564], ["Se", "4a", 0.012, 0.1213, 0.7421], ["Se", "4a", 0.0341, 0.8904, 0.2342], ["Se", "4a", 0.0405, 0.8777, 0.4496], ["Se", "4a", 0.232, 0.622, 0.1564], ["Se", "4a", 0.2292, 0.3577, 0.8545], ["Se", "4a", 0.2397, 0.6273, 0.9516], ["Se", "4a", 0.2469, 0.1319, 0.3507]], "relaxed_in": "r²SCAN+rVV10", "starting_structure": "a measured one from the Crystallography Open Database"}, "notes_on_the_results": {"notes": ["Band gap (r²SCANh): 2.07 eV, direct, at Γ. r²SCAN+rVV10's own gap is 1.51 eV, and direct."]}, "run_times": {"this_calculation": ["r²SCANh single point (56 atoms, 4 k-points): 1.7 min on 32 vCPUs (AMD EPYC)."]}}